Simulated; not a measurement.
{"formula": "VNi5In", "space_group": "P4/mmm", "property": "electric field gradients and quadrupole couplings", "method": {"name": "r²SCAN", "program": "our DFT code", "known_error": "In our tests on 74 crystals, 83 quadrupole couplings of various elements lay typically 10% from the measured ones, and within 25% four times in five, though small ones can be far off."}, "notes": ["The gradients are for atoms at rest. Vzz is the tensor's principal value of largest size. A coupling is the size of eQVzz/h, for the isotope's tabulated quadrupole moment Q (Stone, IAEA, INDC(NDS)-0833, 2021). A site's number counts its element's sites in the structure's order.", "Spin–orbit coupling is left out, which can move the gradients at and beside In. In our tests it moved some heavy elements' by next to nothing, and Bi's in Bi₂Se₃ by over half."], "caution": "Some of these results are doubtful; see the notes after them.", "values": {"sites": {"V": {"Vzz_1e21_V_per_m2": -1.04, "asymmetry": 0.0, "isotope": "51V", "quadrupole_coupling_size_MHz": 1.3, "highest_NQR_line_MHz": 0.279}, "Ni1": {"Vzz_1e21_V_per_m2": -4.76, "asymmetry": 0.0, "isotope": "61Ni", "quadrupole_coupling_size_MHz": 18.6, "highest_NQR_line_MHz": 9.32}, "Ni2": {"Vzz_1e21_V_per_m2": -3.58, "asymmetry": 0.69, "isotope": "61Ni", "quadrupole_coupling_size_MHz": 14.0, "highest_NQR_line_MHz": 7.55}, "In": {"Vzz_1e21_V_per_m2": -13.8, "asymmetry": 0.0, "Vzz_axis": "along c", "isotope": "115In", "quadrupole_coupling_size_MHz": 257, "highest_NQR_line_MHz": 42.8}}}, "structure": {"cell": {"a": 3.517, "c": 7.326}, "sites": [["V", "1a", 0, 0, 0], ["Ni", "1c", 0.5, 0.5, 0], ["Ni", "4i", 0, 0.5, 0.2308], ["In", "1d", 0.5, 0.5, 0.5]], "relaxed_in": "r²SCAN", "starting_structure": "a calculated one from the Alexandria database"}, "ground_state": {"method": "r²SCAN", "program": "our DFT code", "energy_above_hull_meV_per_atom": 99, "magnetic_order": "none"}, "notes_on_the_results": {"notes": ["By Löwdin's projections, In's p orbital along the axis of Vzz holds 0.95 electrons, and the two across it 0.76 each on average. These counts move charge from anions to cations, so they compare only between sites with like neighbours, and to about 0.03 electron. In our tests an imbalance of under 0.2 electron followed the gradient poorly.", "The gradient at Ni1 and Ni2 is less sure than the known error says. In our repeats of gradients over 0.3 × 10²¹ V/m² that passed our other checks, our DFT code's and VASP's sizes differed by over a quarter at 17 of 48 sites of Ni and 12 of 44 of Ir, against 4% of all others.", "At V, Ni1 and Ni2, a coarser mesh of k-points may change the gradient by up to a quarter, or by 0.04 × 10²¹ V/m² where it is small."]}, "run_times": {"this_property": ["Our DFT code, r²SCAN single point with electric field gradients (7 atoms, 4,536 k-points): 16 s on 16 vCPUs (AMD EPYC).", "Our DFT code, r²SCAN single point with electric field gradients (7 atoms, 1,944 k-points): 25 s on 4 vCPUs (AMD EPYC).", "Our DFT code, r²SCAN single point (7 atoms, 968 k-points): 15 s on 4 vCPUs (AMD EPYC).", "Together these used 6.9 vCPU-minutes."]}}